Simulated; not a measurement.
{"material": "amorphous Si₈₇Al₁₃ oxynitride with 61% N", "nominal_atomic_percent": {"Al": 5.24, "N": 36.43, "O": 23.29, "Si": 35.04}, "how_its_cells_were_made": "The learned potential PET-MAD-S 1.6 cooled 6 melts of about 103 atoms (starting temperature 3700 to 4200 K) at 82 to 92 K/ps, with its pressure corrected to DFT's, to 45% of their starting temperature, and then to 300 K in a few ps. VASP, in r²SCAN+rVV10 without spin, then relaxed each glass's atoms and volume at 0 K. Springs kept the hot anions from pairing. So fast a quench leaves more disorder than a real glass has, and the composition may really crystallise or unmix.", "cells": 6, "density": {"method": "The volume that VASP's r²SCAN+rVV10 gave after the learned potential's quench.", "known_error": "It was 4% from the measured density (root mean square) in 45 oxide glasses and dense films.", "g_per_cm3": 2.9}, "thermal_conductivity": {"method": "Calculated by the harmonic theory of Allen and Feldman, in r²SCAN+rVV10 without spin, by our plane-wave PAW DFT code. That relaxed each cell's atoms again at its volume, to 0.003 eV/Å, and found its force constants by perturbation theory, at 500 eV and Γ. They were interpolated to 4×4×4 wavevectors, with the long-ranged forces of the Born charges. A mode's diffusivity sums its couplings to the others by the heat flux, and we gave that sum's delta function a Gaussian's standard deviation of 1.7 meV, which is four spacings of the lower half of the modes. The modes have Bose–Einstein statistics, and the structure is frozen at every temperature. Anharmonicity, the long free paths of sound waves, any electrons' heat and a film's interfaces are left out.", "known_error": "It usually reads low, and it failed its check on films. For about 55 bulk oxide glasses at room temperature, it gave a median 0.8 of the measured value, and 0.65 to 1.1 for eight in ten. About a quarter of those were measured as diffusivities, which we multiplied by our own heat capacities. For 19 oxide and nitride films the median was 0.8 too, but that range was 0.5 to 1.6, and it predicted the changes between one laboratory's films no better than assuming none. In–Zn and In–Ga–Zn oxides read 0.45 to 0.75, and no oxide of Hf or Zr could be checked. Other temperatures are nearly unchecked, and the cold values can be much lower still, as Si₃N₄'s was at 100 K.", "numerical_tests": "In tests on three to fourteen oxide cells each, other k-points, a higher cutoff or HSE06 moved the value at 300 K by under 2%. Twice the atoms moved Al₂O₃'s by 2%, and SiO₂'s by −1 ± 8%. VASP's force constants, with our own sum, agreed within 3% in two cells.", "cautions": ["Some of these results are doubtful; see the notes after them."], "at_300_k_w_per_m_k": 1.28, "its_standard_error_over_the_cells": 0.01, "by_cell_at_300_k_w_per_m_k": {"1": 1.28, "2": 1.31, "3": 1.27, "4": 1.22, "5": 1.26, "6": 1.3}, "thermal_diffusivity_at_300_k_mm2_per_s": 0.622, "by_temperature_w_per_m_k": {"100 K": 0.482, "150 K": 0.768, "200 K": 0.987, "250 K": 1.15, "300 K": 1.28, "400 K": 1.44, "500 K": 1.55, "600 K": 1.61}, "notes_on_the_results": {"cautions": ["In cells 1, 2, 3, 4 and 6, halving or doubling the Gaussian changes the value at 100 K by 11 to 17%."]}}, "minimum_thermal_conductivity": {"method": "Cahill and Pohl's formula, for comparison, with the speeds of sound from Voigt's averages of VASP's r²SCAN+rVV10 elastic constants. For those a learned potential proposed how the ions follow a strain.", "known_error": "For about 75 oxides and nitrides, the value at 300 K was a median 1.0 times the measured one, and 0.7 to 1.6 for eight in ten. Such cells' Young's moduli average about a fifth under the measured ones, so the speeds are probably a tenth low.", "longitudinal_and_transverse_speeds_km_per_s": [8.92, 5.14], "at_300_k_w_per_m_k": 1.5, "at_high_temperature_w_per_m_k": 2.1}, "thermodynamics": {"method": "Our harmonic sums over the same r²SCAN+rVV10 modes of our DFT code, at constant volume.", "known_error": "They weren't checked against measurements. They leave out anharmonicity, expansion, the glass transition and the configurational entropy.", "heat_capacity_j_per_g_k": {"100 K": 0.187, "150 K": 0.341, "200 K": 0.482, "250 K": 0.604, "300 K": 0.707, "400 K": 0.862, "500 K": 0.965, "600 K": 1.03}, "vibrational_entropy_at_300_k_j_per_k_and_mole_of_atoms": 11.1, "zero_point_energy_mev_per_atom": 108.0}, "vibrations": {"method": "Our sums over the same harmonic r²SCAN+rVV10 modes and Allen–Feldman diffusivities of our DFT code, with the cells pooled. A participation ratio is 1 where all atoms share a mode's energy equally.", "known_error": "They weren't checked against measurements. In four cells of various glasses, VASP's wavenumbers agreed within about 5 cm⁻¹ (root mean square). So small a cell describes the lowest band poorly, and overstates a localised mode's participation ratio.", "columns": ["per cent of the modes", "their mean diffusivity in mm²/s", "per cent of the conductivity at 300 K", "their mean participation ratio at Γ", "per cent of the infrared intensity at Γ, by the Born charges of every cell"], "by_wavenumber_per_cm": {"0 to 100": [1.4, 1.96, 7.8, 0.24, 0.1], "100 to 200": [8.6, 0.9, 20.9, 0.46, 0.6], "200 to 300": [12.3, 0.745, 22.9, 0.48, 1.6], "300 to 400": [13.6, 0.656, 20.0, 0.48, 3.6], "400 to 500": [11.9, 0.526, 12.2, 0.47, 7.5], "500 to 600": [8.1, 0.462, 6.1, 0.42, 5.9], "600 to 700": [8.1, 0.393, 4.3, 0.39, 6.8], "700 to 800": [8.6, 0.244, 2.2, 0.3, 11.6], "800 to 900": [7.6, 0.209, 1.3, 0.23, 20.2], "900 to 1000": [7.9, 0.208, 1.0, 0.18, 21.7], "1000 to 1100": [6.6, 0.251, 0.8, 0.19, 12.8], "1100 to 1200": [4.3, 0.256, 0.4, 0.12, 6.4], "1200 to 1300": [1.1, 0.101, 0.0, 0.04, 1.2], "1300 to 1400": [0.1, 0.038, 0.0, null, 0.0]}}, "dielectric_response": {"method": "Perturbation theory in r²SCAN+rVV10 by our DFT code, on a shifted 2×2×2 mesh, with the ions' part from the harmonic modes at Γ. One soft mode can dominate that part in a cell, so these are medians over every cell.", "known_error": "These weren't themselves checked against measurements. In 356 oxide cells both constants were a median 2% above those of a method in VASP, whose static constant erred by about 25% against measured oxides. That one was 1.6 to 1.8 times too high for five of nine films with much La or Zr, and only 0.4 to 0.6 of the four highest measured constants, those of Nb₂O₅, SrTa₂O₆, LaLuO₃ and a bismuth borate.", "electronic_dielectric_constant": 3.44, "static_dielectric_constant": 7.45, "mean_born_charges_e": {"Al": 2.79, "N": -2.29, "O": -1.93, "Si": 3.26}}, "run_times": ["r²SCAN+rVV10 relaxation, perturbation theory with a field and Allen–Feldman sums in our DFT code, 6 runs (102 to 104 atoms): 383 to 424 s each on 16 vCPUs (AMD EPYC)."]}